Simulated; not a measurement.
{"subject": "A step of wet etching: the Si–O bond of SiF₃–OSi(OH)₃, attacked in water by H₃O⁺ (hydrolysis), with 4 further water molecules", "context": "The cluster is a free molecule that stands for one site of SiO₂, with no lattice to hold it. The etchant is met in acid baths. Clusters and etchants are crossed systematically, so this needn't be a workable etch, and one step's rate isn't a film's etch rate.", "cluster_smiles": "O[Si](O)(O)[O:2][Si:1](F)(F)F", "etchant_smiles": "[OH3+:3]", "numbered_atoms": "1 is the centre, 2 leaves it, and 3 or an atom like it attacks. Protons on N, O, S and halogens are free to move, so the names are of the starting forms.", "total_charge": 1, "method": {"search": "A learned potential (OrbMol-v2), with a correction for the solvent that we fitted to DFT, searched at random for the complexes, intermediates and saddles, with protons passing directly or by way of the other molecules. It kept only paths on which the named etchant breaks the named bond, though a water may bind the centre too, and which leave the cluster's other bonds whole. So an attack by another of the molecules, on another bond or on a capping group may be faster. Most of that search ran on a quicker network that we taught to copy the potential, which then refined the lowest. All structures are closed shells, so no path by way of radicals, or of the solid's own electrons and holes, was searched.", "structures_and_vibrations": "B3LYP-D4 in PySCF, in a C-PCM continuum of water with SMD's radii (but at least 2 Å for metals), then converged the lowest candidates, followed each saddle downhill to both its ends by relaxations in short steps, and gave the vibrations, by differences of its forces. Its basis is def2-SVP on H to F, and def2-TZVP on heavier atoms without the main groups' f functions, with diffuse functions on N, chalcogens and halogens. Every structure, vibration and energy here is from DFT or beyond. ", "energies": "Final energies are single points by PySCF, in the def2-TZVPD basis with density fitting, in SMD's continuum of water at 25 °C, with SMD18's radii for Br and I and at least 2 Å for each metal. Elements past Kr have def2's scalar-relativistic core potentials, and there is no other relativity, no spin–orbit coupling and no counterpoise correction. The second continuum is C-PCM, with 1.2 times the van der Waals radii (1.32 Å for H, and at least 2.4 Å for metals) and no surface tensions. The values in a vacuum are on the same structures. There most ions with two or more negative charges don't bind their last electrons, which only the basis holds in. CCSD(T) is a composite estimate of its basis limit in a vacuum, with ωB97M-V's solvation energy added: Hartree–Fock in quadruple zeta, MP2's correlation extrapolated from triple and quadruple zeta (both by PySCF), and Psi4's DLPNO-CCSD(T) less its local MP2 in triple zeta, with its normal cut-offs, but for a tight one on pairs and looser ones on triples. The bases are jun-cc-pV(n+d)Z for H, B to F and Al to Cl, cc-pwCVnZ for the d block, and aug-cc-pwCVnZ less its highest diffuse shell for the heavier p block, with core potentials from Cu on. The d block's outer cores and the heavier p block's d shells are correlated, and other cores are frozen. On 14 small reactions of ours, the local approximation was 0.014 eV (0.6% of their mean size) from canonical CCSD(T) on average, and at most 0.04 eV (3%), and bound every complex a little too weakly.", "charges_and_bond_orders": "Charges, Wiberg's bond orders (both in intrinsic atomic orbitals) and frontier levels are ωB97M-V's in SMD. Atoms are numbered by their lines in that point's own structure, and angles are in degrees.", "free_energies": "A free energy adds to each method's energy the zero-point and thermal terms of a rigid rotor and harmonic oscillator, with Grimme's free-rotor entropy for soft modes, at 1 mol/L. Each state is the lowest arrangement that was found for it, with no symmetry number or entropy of conformers, so values are for one bond. Changes of conformer and of hydrogen bonds, the moves of protons away from an intermediate's centre or within the reactants' and products' complexes, and a metal's uptake of water are all taken to be fast.", "barriers_and_rates": "The barrier is the largest rise in free energy along the path, from the separate reactants, their complex, or any intermediate that is reached before that rise's top. B3LYP-D4, with estimated thermal terms, judges which minima off the path are so reached. But where such a minimum seemed deep enough to raise the barrier, and its way in lay within about 30 kJ/mol of that top, ωB97M-V at 25 °C settles it for all methods. Every method's barrier is along the path that is lowest by ωB97M-V, which needn't be its own lowest. Rates are Eyring's, with no tunnelling or recrossing. The continuum is that of pure water at 25 °C at every temperature, which is a rough stand-in for a hot or concentrated bath, and its own entropy is counted in the energy. Bringing molecules together costs a gas's entropy here, so a barrier from the separate reactants probably grows too fast with temperature, by roughly 15 kJ/mol in 100 K, and these rates give no reliable activation energy."}, "known_errors": "These calculations missed their check against measurements, in every method. On 31 measured rates of molecules in water, ωB97M-V's barriers are 13 kJ/mol (17%) off on average, which is over a hundredfold in rate. It orders 49 of 53 clearly different pairs of molecules' rates rightly, but its differences are about as far off as the measured ones are large. Against 19 etch rates of Si, Ge and their compounds, each taken as one site's barrier, it's 27 kJ/mol (30%) off, and orders only 16 of 21 clear pairs rightly, so it doesn't predict selectivities. Its 22 activation energies are 30 kJ/mol (51%) too low on average. No molecule tested an oxidation, fluoride's attack on Si, or any bond of Si or Ge but Si–O, and nothing tested HfO₂, ZrO₂, a low-k film or any III–V compound but AlN. For Si–O bonds, ωB97M-V's barriers are 13 kJ/mol (19%) too high on average for four methylsiloxanes with H₃O⁺ and OH⁻, but 30 (30%) too low against six etch rates of silica. H₃O⁺ has to stay beside the bond, and one of its own few waters attacks, so its barrier is probably higher than in a bath. Water's own path also runs in such a bath, so a barrier above water's doesn't mean that this etchant slows the step. In our own tests, three new searches in place of the one, with an earlier and less thorough way of following them up, moved 102 barriers by 4 kJ/mol (6%) on average, 13 of them by over 10, and by at most 26. Converging and vibrating the structures again in a triple-zeta basis on every atom moved 21 smaller cases' barriers by 1.2 kJ/mol (1.4%) on average, and by at most 4. The forces leave out the grid's response. Adding it, on a finer grid, moved 34 structures' free energies by 0.3 kJ/mol on average (0.4% of a typical barrier), and by at most 3.", "separate_reactants": {"about": "The zero of every level is the cluster alone at 1 mol/L, and the etchant together with its waters at 1 mol/L, each in the continuum.", "cluster": {"centre": "Si6", "centre's_charge": 2.16, "centre's_neighbours": [{"atoms": "Si6–O5", "group": "O(Si), which leaves", "length_ang": 1.58, "bond_order": 0.79, "charge": -1.03, "hydrogen_bonds_accepted": 0}, {"atoms": "Si6–F7", "group": "F", "length_ang": 1.584, "bond_order": 0.66, "charge": -0.57, "hydrogen_bonds_accepted": 0, "angle_from_the_leaving_atom": 112}, {"atoms": "Si6–F8", "group": "F", "length_ang": 1.582, "bond_order": 0.67, "charge": -0.57, "hydrogen_bonds_accepted": 0, "angle_from_the_leaving_atom": 111}, {"atoms": "Si6–F9", "group": "F", "length_ang": 1.584, "bond_order": 0.66, "charge": -0.57, "hydrogen_bonds_accepted": 0, "angle_from_the_leaving_atom": 112}], "highest_filled_eV": -11.769, "lowest_empty_eV": 0.443, "imaginary_modes_counted_as_real_per_cm": ["36i"]}, "etchant_with_its_waters": {"molecules": "H₃O⁺ + 4 H₂O", "highest_filled_eV": -11.973}}, "mechanism": "associative: the centre takes a new group, and the bond breaks afterwards", "lowest_path_found": [{"point": "the reactants' complex", "molecules": "Si₂H₃O₄F₃ + H₃O⁺ + 4 H₂O", "energy_without_thermal_terms_by_ωB97M-V_kJ_per_mol": -44.8, "centre": "Si6", "centre's_charge": 2.13, "centre's_neighbours": [{"atoms": "Si6–O5", "group": "O(Si), which leaves", "length_ang": 1.574, "bond_order": 0.79, "charge": -1.02, "hydrogen_bonds_accepted": 0}, {"atoms": "Si6–F7", "group": "F", "length_ang": 1.584, "bond_order": 0.66, "charge": -0.56, "hydrogen_bonds_accepted": 0, "angle_from_the_leaving_atom": 114}, {"atoms": "Si6–F8", "group": "F", "length_ang": 1.584, "bond_order": 0.66, "charge": -0.56, "hydrogen_bonds_accepted": 0, "angle_from_the_leaving_atom": 114}, {"atoms": "Si6–F9", "group": "F", "length_ang": 1.593, "bond_order": 0.65, "charge": -0.57, "hydrogen_bonds_accepted": 0, "angle_from_the_leaving_atom": 110}]}, {"point": "saddle 1", "what": "Between the two ends of its descents, Si6–O12 forms.", "unstable_mode_per_cm": "144i", "that_mode_mostly_changes": ["Si6–O12"], "free_energy_at_25_C_kJ_per_mol": {"ωB97M-V": 38.8, "PBE0-D3(BJ)": 37.2, "r²SCAN-D4": 33.7, "LC-ωPBE-D3(BJ)": 39.2, "ωB97M-V in C-PCM": 50.8}, "energy_without_thermal_terms_by_ωB97M-V_kJ_per_mol": -37.7, "centre": "Si6", "centre's_charge": 2.08, "centre's_neighbours": [{"atoms": "Si6–O5", "group": "O(Si), which leaves", "length_ang": 1.597, "bond_order": 0.73, "charge": -1.02, "hydrogen_bonds_accepted": 0}, {"atoms": "Si6–F7", "group": "F", "length_ang": 1.601, "bond_order": 0.64, "charge": -0.58, "hydrogen_bonds_accepted": 0, "angle_from_the_leaving_atom": 120}, {"atoms": "Si6–F8", "group": "F", "length_ang": 1.602, "bond_order": 0.64, "charge": -0.58, "hydrogen_bonds_accepted": 0, "angle_from_the_leaving_atom": 119}, {"atoms": "Si6–F9", "group": "F", "length_ang": 1.631, "bond_order": 0.6, "charge": -0.6, "hydrogen_bonds_accepted": 0, "angle_from_the_leaving_atom": 100}, {"atoms": "Si6–O12", "group": "OH₂", "length_ang": 2.159, "bond_order": 0.26, "charge": -0.68, "hydrogen_bonds_accepted": 1, "angle_from_the_leaving_atom": 84}]}, {"point": "intermediate 1", "what": "an adduct", "molecules": "Si₂H₅O₅F₃ + H₃O⁺ + 3 H₂O", "free_energy_at_25_C_kJ_per_mol": {"ωB97M-V": 28.7, "PBE0-D3(BJ)": 27.6, "r²SCAN-D4": 24.6, "LC-ωPBE-D3(BJ)": 28.0, "ωB97M-V in C-PCM": 40.8}, "energy_without_thermal_terms_by_ωB97M-V_kJ_per_mol": -49.3, "centre": "Si6", "centre's_charge": 2.05, "centre's_neighbours": [{"atoms": "Si6–O5", "group": "O(Si), which leaves", "length_ang": 1.633, "bond_order": 0.68, "charge": -1.03, "hydrogen_bonds_accepted": 0}, {"atoms": "Si6–F7", "group": "F", "length_ang": 1.62, "bond_order": 0.61, "charge": -0.59, "hydrogen_bonds_accepted": 0, "angle_from_the_leaving_atom": 119}, {"atoms": "Si6–F8", "group": "F", "length_ang": 1.62, "bond_order": 0.61, "charge": -0.59, "hydrogen_bonds_accepted": 0, "angle_from_the_leaving_atom": 118}, {"atoms": "Si6–F9", "group": "F", "length_ang": 1.662, "bond_order": 0.56, "charge": -0.62, "hydrogen_bonds_accepted": 0, "angle_from_the_leaving_atom": 96}, {"atoms": "Si6–O11", "group": "OH₂", "length_ang": 1.882, "bond_order": 0.41, "charge": -0.7, "hydrogen_bonds_accepted": 0, "angle_from_the_leaving_atom": 90}]}, {"point": "saddle 2", "what": "Between the two ends of its descents, H21 moves from O13 to O11.", "unstable_mode_per_cm": "480i", "that_mode_mostly_changes": ["O13–H21", "O11–H21"], "free_energy_at_25_C_kJ_per_mol": {"ωB97M-V": 35.8, "PBE0-D3(BJ)": 30.5, "r²SCAN-D4": 24.2, "LC-ωPBE-D3(BJ)": 32.0, "ωB97M-V in C-PCM": 52.0}, "energy_without_thermal_terms_by_ωB97M-V_kJ_per_mol": -35.5, "note": "By ωB97M-V, with the thermal terms, it lies under a neighbouring minimum, and so is no barrier from that side.", "centre": "Si6", "centre's_charge": 2.04, "centre's_neighbours": [{"atoms": "Si6–O5", "group": "O(Si), which leaves", "length_ang": 1.642, "bond_order": 0.68, "charge": -1.03, "hydrogen_bonds_accepted": 0}, {"atoms": "Si6–F7", "group": "F", "length_ang": 1.674, "bond_order": 0.55, "charge": -0.62, "hydrogen_bonds_accepted": 0, "angle_from_the_leaving_atom": 94}, {"atoms": "Si6–F8", "group": "F", "length_ang": 1.625, "bond_order": 0.61, "charge": -0.59, "hydrogen_bonds_accepted": 0, "angle_from_the_leaving_atom": 120}, {"atoms": "Si6–F9", "group": "F", "length_ang": 1.626, "bond_order": 0.61, "charge": -0.59, "hydrogen_bonds_accepted": 0, "angle_from_the_leaving_atom": 123}, {"atoms": "Si6–O13", "group": "OH", "length_ang": 1.837, "bond_order": 0.46, "charge": -0.75, "hydrogen_bonds_accepted": 2, "angle_from_the_leaving_atom": 87}], "other_changing_bonds": [{"atoms": "O11–H21", "length_ang": 1.188, "bond_order": 0.44}, {"atoms": "O13–H21", "length_ang": 1.232, "bond_order": 0.4}]}, {"point": "intermediate 2", "what": "an adduct", "molecules": "Si₂H₄O₅F₃⁻ + 2 H₃O⁺ + 2 H₂O", "free_energy_at_25_C_kJ_per_mol": {"ωB97M-V": 36.2, "PBE0-D3(BJ)": 33.2, "r²SCAN-D4": 29.0, "LC-ωPBE-D3(BJ)": 36.1, "ωB97M-V in C-PCM": 60.5}, "energy_without_thermal_terms_by_ωB97M-V_kJ_per_mol": -51.7, "centre": "Si6", "centre's_charge": 2.02, "centre's_neighbours": [{"atoms": "Si6–O5", "group": "O(Si), which leaves", "length_ang": 1.658, "bond_order": 0.66, "charge": -1.02, "hydrogen_bonds_accepted": 0}, {"atoms": "Si6–F7", "group": "F", "length_ang": 1.632, "bond_order": 0.61, "charge": -0.59, "hydrogen_bonds_accepted": 0, "angle_from_the_leaving_atom": 118}, {"atoms": "Si6–F8", "group": "F", "length_ang": 1.712, "bond_order": 0.48, "charge": -0.61, "hydrogen_bonds_accepted": 1, "angle_from_the_leaving_atom": 90}, {"atoms": "Si6–F9", "group": "F", "length_ang": 1.701, "bond_order": 0.51, "charge": -0.64, "hydrogen_bonds_accepted": 0, "angle_from_the_leaving_atom": 93}, {"atoms": "Si6–O11", "group": "OH", "length_ang": 1.687, "bond_order": 0.66, "charge": -0.85, "hydrogen_bonds_accepted": 1, "angle_from_the_leaving_atom": 120}]}, {"point": "saddle 3", "what": "Between the two ends of its descents, H26 moves from O13 to O5.", "unstable_mode_per_cm": "420i", "that_mode_mostly_changes": ["O13–H26", "O5–H26"], "free_energy_at_25_C_kJ_per_mol": {"ωB97M-V": 50.9, "PBE0-D3(BJ)": 47.7, "r²SCAN-D4": 40.8, "LC-ωPBE-D3(BJ)": 49.0, "ωB97M-V in C-PCM": 67.9}, "energy_without_thermal_terms_by_ωB97M-V_kJ_per_mol": -20.6, "centre": "Si6", "centre's_charge": 2.04, "centre's_neighbours": [{"atoms": "Si6–O5", "group": "OH(Si), which leaves", "length_ang": 1.835, "bond_order": 0.44, "charge": -0.91, "hydrogen_bonds_accepted": 0}, {"atoms": "Si6–F7", "group": "F", "length_ang": 1.636, "bond_order": 0.58, "charge": -0.58, "hydrogen_bonds_accepted": 0, "angle_from_the_leaving_atom": 87}, {"atoms": "Si6–F8", "group": "F", "length_ang": 1.623, "bond_order": 0.61, "charge": -0.59, "hydrogen_bonds_accepted": 0, "angle_from_the_leaving_atom": 88}, {"atoms": "Si6–F9", "group": "F", "length_ang": 1.67, "bond_order": 0.56, "charge": -0.63, "hydrogen_bonds_accepted": 0, "angle_from_the_leaving_atom": 177}, {"atoms": "Si6–O10", "group": "OH", "length_ang": 1.656, "bond_order": 0.71, "charge": -0.87, "hydrogen_bonds_accepted": 1, "angle_from_the_leaving_atom": 89}], "other_changing_bonds": [{"atoms": "O5–H26", "length_ang": 1.165, "bond_order": 0.45}, {"atoms": "O13–H26", "length_ang": 1.26, "bond_order": 0.37}], "other_imaginary_modes_counted_as_real_per_cm": ["13i"]}, {"point": "intermediate 3", "what": "an adduct", "molecules": "Si₂H₅O₅F₃ + H₃O⁺ + 3 H₂O", "free_energy_at_25_C_kJ_per_mol": {"ωB97M-V": 46.0, "PBE0-D3(BJ)": 47.5, "r²SCAN-D4": 43.2, "LC-ωPBE-D3(BJ)": 48.6, "ωB97M-V in C-PCM": 62.6}, "energy_without_thermal_terms_by_ωB97M-V_kJ_per_mol": -30.2, "centre": "Si6", "centre's_charge": 2.05, "centre's_neighbours": [{"atoms": "Si6–O5", "group": "OH(Si), which leaves", "length_ang": 2.053, "bond_order": 0.3, "charge": -0.85, "hydrogen_bonds_accepted": 0}, {"atoms": "Si6–F7", "group": "F", "length_ang": 1.618, "bond_order": 0.6, "charge": -0.58, "hydrogen_bonds_accepted": 0, "angle_from_the_leaving_atom": 82}, {"atoms": "Si6–F8", "group": "F", "length_ang": 1.642, "bond_order": 0.58, "charge": -0.62, "hydrogen_bonds_accepted": 0, "angle_from_the_leaving_atom": 174}, {"atoms": "Si6–F9", "group": "F", "length_ang": 1.612, "bond_order": 0.62, "charge": -0.59, "hydrogen_bonds_accepted": 0, "angle_from_the_leaving_atom": 82}, {"atoms": "Si6–O11", "group": "OH", "length_ang": 1.616, "bond_order": 0.8, "charge": -0.92, "hydrogen_bonds_accepted": 0, "angle_from_the_leaving_atom": 89}]}, {"point": "saddle 4", "what": "Between the two ends of its descents, Si6–O5 breaks.", "unstable_mode_per_cm": "124i", "that_mode_mostly_changes": ["O5–Si6"], "free_energy_at_25_C_kJ_per_mol": {"ωB97M-V": 48.1, "PBE0-D3(BJ)": 49.4, "r²SCAN-D4": 45.1, "LC-ωPBE-D3(BJ)": 50.7, "ωB97M-V in C-PCM": 63.1}, "energy_without_thermal_terms_by_ωB97M-V_kJ_per_mol": -24.5, "centre": "Si6", "centre's_charge": 2.07, "centre's_neighbours": [{"atoms": "Si6–O5", "group": "OH(Si), which leaves", "length_ang": 2.196, "bond_order": 0.24, "charge": -0.87, "hydrogen_bonds_accepted": 0}, {"atoms": "Si6–F7", "group": "F", "length_ang": 1.604, "bond_order": 0.62, "charge": -0.57, "hydrogen_bonds_accepted": 0, "angle_from_the_leaving_atom": 81}, {"atoms": "Si6–F8", "group": "F", "length_ang": 1.623, "bond_order": 0.6, "charge": -0.6, "hydrogen_bonds_accepted": 0, "angle_from_the_leaving_atom": 177}, {"atoms": "Si6–F9", "group": "F", "length_ang": 1.604, "bond_order": 0.63, "charge": -0.57, "hydrogen_bonds_accepted": 0, "angle_from_the_leaving_atom": 82}, {"atoms": "Si6–O11", "group": "OH", "length_ang": 1.617, "bond_order": 0.8, "charge": -0.9, "hydrogen_bonds_accepted": 0, "angle_from_the_leaving_atom": 85}]}, {"point": "the products' complex", "molecules": "SiH₄O₄ + SiHOF₃ + H₃O⁺ + 3 H₂O", "energy_without_thermal_terms_by_ωB97M-V_kJ_per_mol": -29.1, "centre": "Si6", "centre's_charge": 2.11, "centre's_neighbours": [{"atoms": "Si6–O5", "group": "OH(Si), which leaves", "length_ang": 2.896, "bond_order": 0.05, "charge": -0.91, "hydrogen_bonds_accepted": 0}, {"atoms": "Si6–F7", "group": "F", "length_ang": 1.59, "bond_order": 0.65, "charge": -0.57, "hydrogen_bonds_accepted": 0}, {"atoms": "Si6–F8", "group": "F", "length_ang": 1.597, "bond_order": 0.64, "charge": -0.58, "hydrogen_bonds_accepted": 0}, {"atoms": "Si6–F9", "group": "F", "length_ang": 1.589, "bond_order": 0.65, "charge": -0.57, "hydrogen_bonds_accepted": 0}, {"atoms": "Si6–O11", "group": "OH", "length_ang": 1.583, "bond_order": 0.86, "charge": -0.93, "hydrogen_bonds_accepted": 0}]}], "barrier": {"range_over_the_methods_kJ_per_mol": 22.8, "that_range_as_percent_of_ωB97M-V's_barrier": 45, "by_ωB97M-V_it_runs": "from the separate reactants to saddle 3", "its_parts_by_ωB97M-V_kJ_per_mol": {"energy_in_a_vacuum": 45.0, "the_continuum": -65.5, "zero_point_energy": 8.4, "thermal_enthalpy": -7.4, "minus_T_times_entropy": 70.4}, "the_same_rise_by_the_structures'_B3LYP-D4_kJ_per_mol": 41.3}, "rates": [{"celsius": 25, "barrier_by_ωB97M-V_kJ_per_mol": 50.9, "log10_of_the_rate_per_second_with_1_mol_per_L_of_etchant": {"ωB97M-V": 3.9, "PBE0-D3(BJ)": 4.1, "r²SCAN-D4": 4.9, "LC-ωPBE-D3(BJ)": 3.9, "ωB97M-V in C-PCM": 0.9}, "log10_of_the_dilute_rate_constant_from_the_separate_reactants_by_ωB97M-V_L_per_mol_s": 3.9}, {"celsius": 80, "barrier_by_ωB97M-V_kJ_per_mol": 63.5, "log10_of_the_rate_per_second_with_1_mol_per_L_of_etchant": {"ωB97M-V": 3.5, "PBE0-D3(BJ)": 3.8, "r²SCAN-D4": 4.4, "LC-ωPBE-D3(BJ)": 3.6, "ωB97M-V in C-PCM": 1.0}}, {"celsius": 160, "barrier_by_ωB97M-V_kJ_per_mol": 81.9, "log10_of_the_rate_per_second_with_1_mol_per_L_of_etchant": {"ωB97M-V": 3.1, "PBE0-D3(BJ)": 3.4, "r²SCAN-D4": 3.9, "LC-ωPBE-D3(BJ)": 3.3, "ωB97M-V in C-PCM": 1.0}}], "net_reaction": {"about": "That bond's reaction with the neutral reagent, between separate molecules in the continuum with no explicit water, each at 1 mol/L but for water, which is pure. Against eight measured equilibria, ωB97M-V's net reactions are 28 kJ/mol (109%) too favourable for the four in which HF replaces a borate's OH, and 6 (47%) off on average for the rest.", "smiles": "O + O[Si](O)(O)O[Si](F)(F)F >> O[Si](F)(F)F + O[Si](O)(O)O", "free_energy_at_25_C_kJ_per_mol": {"ωB97M-V": -0.7, "PBE0-D3(BJ)": -0.2, "r²SCAN-D4": -0.9, "LC-ωPBE-D3(BJ)": 1.0, "CCSD(T)": 1.4, "ωB97M-V in C-PCM": 0.6}, "energy_without_thermal_terms_by_ωB97M-V_kJ_per_mol": 16.5}, "other_saddles_or_held_points": {"about": "These are the structures' own B3LYP-D4 energies, with no thermal terms, above the reactants' complex. None is on the paths above.", "list": [{"between": ["intermediate 1", "an adduct"], "is_a_saddle": true, "energy_kJ_per_mol": 22.0, "changing_bonds_ang": ["Si–O 2.91"]}, {"between": ["the reactants' complex", "intermediate 2"], "is_a_saddle": true, "energy_kJ_per_mol": 35.1, "changing_bonds_ang": ["Si–O 2.14", "O–H 1.03", "O–H 1.55"]}, {"between": ["an adduct", "an adduct"], "is_a_saddle": true, "energy_kJ_per_mol": 39.7, "changing_bonds_ang": ["O–H 1.18", "O–H 1.24", "O–H 1.40", "O–H 1.08"]}, {"between": ["intermediate 2", "an adduct"], "is_a_saddle": true, "energy_kJ_per_mol": 40.7, "changing_bonds_ang": ["Si–O 2.46"]}, {"between": ["an adduct", "an adduct"], "is_a_saddle": true, "energy_kJ_per_mol": 41.0, "changing_bonds_ang": ["O–H 1.24", "O–H 1.18"]}, {"between": ["the products' complex", "an adduct"], "is_a_saddle": true, "energy_kJ_per_mol": 44.2, "changing_bonds_ang": ["O–Si 2.60"]}, {"between": ["the products' complex", "an adduct"], "is_a_saddle": true, "energy_kJ_per_mol": 48.9, "changing_bonds_ang": ["O–Si 2.72", "O–H 1.07", "O–H 1.40"]}, {"between": ["an adduct", "an adduct"], "is_a_saddle": true, "energy_kJ_per_mol": 73.7, "changing_bonds_ang": ["O–H 3.42"]}]}, "starts_in_the_search": 10009, "series": ["Si–OSi(OH)₃, with OH or F on the centre, in which what changes is the number of F groups on the centre", "SiF–OSi(OH)₃, with F or OSi(OH)₃ on the centre, in which what changes is the number of OSi(OH)₃ groups on the centre", "SiF₃ bound to another Si through O, in which what changes is the group that leaves", "SiF₃ bound to a glass's dopant through O, in which what changes is the group that leaves", "MF₃–OM(OH)₃, in which what changes is the element M", "MF₃–OSi(OH)₃, in which what changes is the element M", "SiF₃–OSi(OH)₃ with each etchant"], "structures_ang": {"the separate cluster": ["O -0.281 1.280 1.276", "Si -0.908 -0.029 0.536", "O -2.305 0.234 -0.246", "O -1.263 -1.268 1.523", "O 0.275 -0.456 -0.522", "Si 1.671 -0.263 -1.237", "F 1.926 1.240 -1.670", "F 1.758 -1.148 -2.545", "F 2.882 -0.685 -0.307", "H -0.795 1.749 1.951", "H -2.367 0.950 -0.896", "H -0.592 -1.604 2.136"], "the reactants' complex": ["O -0.690 1.675 -1.709", "Si 0.770 1.037 -1.411", "O 1.849 1.460 -2.552", "O 1.431 1.542 -0.013", "O 0.622 -0.598 -1.363", "Si 0.288 -2.115 -1.613", "F -1.141 -2.563 -1.096", "F 1.383 -3.107 -1.041", "F 0.256 -2.410 -3.178", "O -1.537 -0.092 1.595", "O 2.594 -0.464 1.561", "O -0.282 2.190 1.983", "O -2.773 0.225 -0.701", "O 0.280 -1.793 1.310", "H -1.492 1.197 -1.386", "H 1.705 1.183 -3.470", "H 0.831 1.850 0.712", "H -1.091 0.793 1.780", "H -2.035 -0.004 0.722", "H 2.346 0.282 0.971", "H 1.174 -1.375 1.456", "H 3.348 -0.892 1.126", "H 0.127 2.281 2.859", "H -0.824 2.987 1.862", "H -3.635 0.669 -0.629", "H -2.945 -0.602 -1.182", "H 0.221 -2.543 1.922", "H -0.780 -0.816 1.485"], "saddle 1": ["O 0.809 1.703 1.611", "Si 1.621 0.668 0.628", "O 3.205 1.007 0.473", "O 1.461 -0.877 1.119", "O 0.962 0.906 -0.826", "Si 0.346 1.172 -2.275", "F -1.157 1.705 -2.425", "F 0.911 0.343 -3.524", "F 1.075 2.584 -2.642", "O -1.851 2.080 0.984", "O 1.005 -2.483 -1.171", "O -0.718 -0.667 -1.893", "O -0.928 -1.615 2.171", "O -2.199 -0.317 0.284", "H 1.017 1.739 2.557", "H 3.822 0.757 1.177", "H 0.620 -1.154 1.564", "H -1.939 2.714 0.254", "H -2.087 0.693 0.539", "H -0.897 2.091 1.234", "H 0.628 -3.351 -0.956", "H 1.283 -2.097 -0.313", "H -0.090 -1.433 -1.666", "H -1.269 -0.971 -2.636", "H -1.074 -2.575 2.202", "H -1.127 -1.291 3.066", "H -1.759 -0.855 1.019", "H -1.670 -0.477 -0.557"], "intermediate 1": ["O 1.760 -1.676 1.319", "Si 0.125 -1.640 1.217", "O -0.548 -3.074 1.580", "O -0.554 -0.536 2.230", "O -0.214 -1.061 -0.245", "Si -0.036 -1.135 -1.866", "F 1.357 -0.648 -2.535", "F -1.351 -1.426 -2.767", "F 0.430 -2.730 -1.916", "O 0.933 2.130 -0.348", "O -0.540 0.674 -1.994", "O -2.816 1.244 -0.679", "O -1.083 1.819 1.204", "O 3.013 0.652 0.375", "H 2.194 -2.091 2.081", "H -0.182 -3.892 1.208", "H -0.540 -0.660 3.192", "H 1.228 3.031 -0.556", "H 1.746 1.605 -0.077", "H -0.243 2.012 0.641", "H 0.071 1.288 -1.486", "H -1.448 0.867 -1.631", "H -3.397 1.953 -1.001", "H -3.400 0.493 -0.480", "H -0.909 0.945 1.680", "H -1.824 1.638 0.539", "H 3.565 0.422 -0.389", "H 2.664 -0.205 0.705"], "saddle 2": ["O 1.875 -1.099 1.460", "Si 1.157 0.377 1.560", "O -0.273 0.334 2.360", "O 2.094 1.455 2.341", "O 0.758 0.761 0.045", "Si 1.365 1.062 -1.450", "F 2.928 1.289 -0.894", "F 1.316 2.564 -2.068", "F 1.860 -0.122 -2.450", "O 0.736 -2.849 -0.352", "O -2.221 1.757 -0.931", "O -1.277 -1.561 -1.137", "O -0.336 0.776 -2.081", "O -2.429 -0.246 0.796", "H 2.271 -1.500 2.250", "H -0.297 0.230 3.323", "H 3.023 1.558 2.081", "H -2.412 1.086 -0.210", "H 0.515 -3.694 0.071", "H 1.195 -2.313 0.337", "H -1.276 1.336 -1.513", "H -1.992 2.592 -0.489", "H -0.906 -0.766 -1.618", "H -1.768 -1.169 -0.340", "H -0.460 -2.120 -0.788", "H -0.449 0.875 -3.041", "H -3.243 -0.534 1.239", "H -1.754 -0.076 1.498"], "intermediate 2": ["O 1.570 -1.592 -0.586", "Si 0.946 -1.706 0.929", "O -0.536 -2.412 0.745", "O 1.969 -2.611 1.809", "O 0.598 -0.268 1.567", "Si 1.186 1.282 1.615", "F 1.569 1.919 3.068", "F -0.402 1.891 1.813", "F 2.794 0.763 1.428", "O -2.391 1.351 0.106", "O 1.298 2.188 0.197", "O -2.188 -1.057 -0.801", "O -0.209 -0.502 -2.422", "O -0.502 1.958 -1.619", "H 2.490 -1.303 -0.700", "H -0.586 -3.358 0.536", "H 1.861 -2.679 2.770", "H 0.240 2.106 -0.922", "H -1.808 1.534 0.880", "H -1.665 -1.610 -0.138", "H -3.242 1.788 0.270", "H 0.531 -0.925 -1.923", "H -0.332 1.046 -2.031", "H -2.354 -0.141 -0.379", "H -0.124 -0.768 -3.352", "H -1.537 -0.892 -1.560", "H 2.171 2.150 -0.225", "H -1.343 1.848 -1.074"], "saddle 3": ["O 1.421 -1.360 -0.859", "Si 0.352 -0.481 -1.756", "O -1.029 -1.306 -1.822", "O 0.816 -0.239 -3.290", "O 0.085 0.961 -0.960", "Si 1.231 2.358 -0.642", "F 2.263 1.627 -1.680", "F 0.087 3.346 -1.231", "F 2.294 3.631 -0.445", "O 1.237 1.952 0.963", "O -0.319 0.246 2.345", "O 0.314 -2.054 1.484", "O -1.960 0.972 0.338", "O -1.872 -2.823 0.308", "H 2.356 -1.101 -0.812", "H -1.360 -1.855 -1.071", "H 1.509 0.413 -3.477", "H -2.364 1.853 0.410", "H 1.777 2.529 1.526", "H 0.322 0.887 1.938", "H -0.324 0.413 3.301", "H 0.076 -1.136 1.908", "H 0.866 -1.850 0.673", "H -0.556 -2.433 1.121", "H -1.615 0.738 1.238", "H -0.918 1.012 -0.370", "H -2.700 -2.526 0.723", "H -1.988 -3.773 0.139"], "intermediate 3": ["O 1.460 -0.729 1.389", "Si 0.170 0.224 1.735", "O -0.322 0.127 3.278", "O 0.419 1.794 1.464", "O -0.991 -0.361 0.689", "Si -1.957 -2.172 0.615", "F -1.317 -2.332 2.093", "F -2.819 -3.567 0.695", "F -3.261 -1.230 0.493", "O 1.299 -1.352 -1.275", "O -1.101 -2.553 -0.701", "O -1.704 1.197 -1.309", "O 0.766 0.979 -2.177", "O 2.045 2.587 -0.577", "H 2.268 -0.670 1.922", "H -0.673 -0.717 3.602", "H 1.027 2.099 0.747", "H 1.023 0.033 -1.865", "H 1.613 -1.235 -0.348", "H 1.955 -1.903 -1.732", "H -0.287 -2.056 -0.952", "H 2.006 3.531 -0.806", "H -1.994 2.093 -1.069", "H -2.405 0.833 -1.876", "H -0.202 1.108 -1.925", "H 1.302 1.631 -1.612", "H -1.308 0.257 -0.039", "H 2.989 2.384 -0.460"], "saddle 4": ["O 1.581 -0.700 1.248", "Si 0.280 0.211 1.670", "O -0.151 0.027 3.227", "O 0.519 1.798 1.477", "O -0.922 -0.335 0.670", "Si -1.863 -2.316 0.584", "F -0.870 -2.557 1.821", "F -2.487 -3.813 0.521", "F -1.139 -2.339 -0.848", "O 1.680 -1.361 -1.420", "O -3.247 -1.504 0.782", "O -1.550 1.055 -1.488", "O 0.977 0.921 -2.235", "O 2.103 2.617 -0.588", "H 2.408 -0.624 1.749", "H -0.404 -0.853 3.544", "H 1.105 2.126 0.753", "H 1.274 -0.036 -1.924", "H 1.741 -1.224 -0.445", "H 0.921 -1.957 -1.534", "H -3.201 -0.545 0.917", "H 2.013 3.551 -0.843", "H -1.901 1.949 -1.339", "H -2.194 0.608 -2.062", "H -0.004 1.004 -2.026", "H 1.452 1.592 -1.644", "H -1.177 0.226 -0.120", "H 3.055 2.478 -0.445"], "the products' complex": ["O 1.522 -0.554 1.246", "Si 0.303 0.414 1.776", "O -0.031 0.184 3.354", "O 0.849 1.954 1.615", "O -0.990 0.077 0.866", "Si -2.029 -2.590 0.428", "F -1.162 -2.595 1.761", "F -2.722 -4.029 0.402", "F -3.262 -1.604 0.613", "O 1.158 -1.384 -1.275", "O -1.235 -2.407 -0.929", "O -1.678 1.300 -1.455", "O 0.786 0.979 -2.270", "O 2.042 2.613 -0.792", "H 2.377 -0.547 1.703", "H -0.481 -0.628 3.633", "H 0.348 2.689 2.003", "H 0.989 0.037 -1.946", "H 1.471 -1.184 -0.355", "H 1.802 -1.991 -1.673", "H -0.324 -2.001 -1.047", "H 2.997 2.447 -0.747", "H -2.000 2.215 -1.403", "H -2.359 0.808 -1.943", "H -0.185 1.142 -2.043", "H 1.339 1.638 -1.683", "H -1.223 0.568 0.042", "H 1.698 2.447 0.118"]}, "run_times": ["search by a learned potential (OrbMol-v2) plus a model of solvation (28 atoms): 825 s on 32 vCPUs (AMD EPYC).", "convergence of saddles, with the descents to their ends, by B3LYP-D4 in C-PCM water, in PySCF, 12 runs (28 atoms): 340 to 1,309 s each on 16 vCPUs (AMD EPYC, Intel Xeon).", "relaxation of the lowest candidates by B3LYP-D4 in C-PCM water, in PySCF, 5 runs (28 atoms): 424 to 560 s each on 16 vCPUs (AMD EPYC, Intel Xeon).", "vibrations by B3LYP-D4 in C-PCM water, in PySCF, 9 runs (28 atoms): 627 to 987 s each on 32 vCPUs (AMD EPYC, Intel Xeon).", "def2-TZVPD single points in PySCF, in four functionals in SMD water, and in ωB97M-V also in C-PCM and a vacuum, 15 runs (28 atoms): 580 to 1,052 s each on 8 vCPUs (AMD EPYC, Intel Xeon).", "search by a learned potential (OrbMol-v2) plus a model of solvation, 2 runs (12 to 16 atoms): 83 to 562 s each on 16 vCPUs (AMD EPYC, Intel Xeon).", "relaxation of the lowest candidates by B3LYP-D4 in C-PCM water, in PySCF, 5 runs (3 to 16 atoms): 16 to 435 s each on 4 vCPUs (AMD EPYC).", "vibrations by B3LYP-D4 in C-PCM water, in PySCF (12 atoms): 113 s on 16 vCPUs (AMD EPYC).", "vibrations by B3LYP-D4 in C-PCM water, in PySCF, 4 runs (3 to 16 atoms): 7 to 362 s each on 4 vCPUs (AMD EPYC).", "search by a learned potential (OrbMol-v2) plus a model of solvation, 3 runs (3 to 9 atoms): 10 to 208 s each on 4 vCPUs (AMD EPYC).", "def2-TZVPD single points in PySCF, in four functionals in SMD water, and in ωB97M-V also in C-PCM and a vacuum, 5 runs (3 to 16 atoms): 18 to 238 s each on 4 vCPUs (AMD EPYC, Intel Xeon)."]}